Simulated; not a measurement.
{"formula": "C26H28N6O4S2", "space_group": "P-1", "property": "orbital make-up of the electronic states", "method": {"name": "r²SCAN+rVV10, with Löwdin's projections of the states", "program": "our DFT code", "known_error": "In our tests on 61 crystals, our DFT code and VASP agreed within 0.05 eV on a centre and 1 point on a share nine times in ten, but another choice of orbitals often changes a share by 10 to 60% of itself, and typically moves a centre by 0.1 eV, or by 0.3 for an early metal's d and 0.7 for a metal's p."}, "notes": ["Our DFT code projects the states on free atoms' orbitals, made orthogonal by Löwdin's method, and our own script averages over energy, so counts and shares are approximate.", "A shell's centre is the mean energy of the middle 80% of its filled states, over all its element's atoms, and its marks are the means around their 10% and 90% points. Its count includes its share of the bonds, so a formally empty shell has one too.", "What a shell has below the lowest energy that is counted, as in the 2s bands of N, O and F, is left out, so its count can be short.", "Energies are from the valence-band top, and states are counted down to −12 eV. A shell may have gaps between its marks, so its centre is a mean and needn't be a level. Weight in a distant band can pull a mark far out, and the centre too.", "The shares of the highest filled and the lowest empty state are means over any states that are degenerate with them. Those within 0.3 eV can differ, since a flatter band nearby can outweigh that state.", "The rest of the states lies in shells that aren't named, such as most elements' outer s, or in no orbital, as between the atoms.", "The remaining notes are on the crystal's structure and ground state.", "In a crystal of molecules, the gap in r²SCAN+rVV10 was typically 35 to 45% narrower than by G₀W₀ in our tests."], "values": {"filled_shells": {"C 2p": {"electrons_per_atom": 2.7, "centre_eV": -4.88, "lower_mark_eV": -9.0, "upper_mark_eV": -1.0}, "H 1s": {"electrons_per_atom": 0.7, "centre_eV": -5.63, "lower_mark_eV": -9.6, "upper_mark_eV": -3.1}, "O 2p": {"electrons_per_atom": 4.7, "centre_eV": -2.85, "lower_mark_eV": -6.4, "upper_mark_eV": -0.4}, "N 2p": {"electrons_per_atom": 3.6, "centre_eV": -4.05, "lower_mark_eV": -9.7, "upper_mark_eV": -0.5}, "S 3p": {"electrons_per_atom": 2.6, "centre_eV": -4.41, "lower_mark_eV": -6.4, "upper_mark_eV": -0.3}}, "shares_within_0.3_eV_of_the_valence_band_top_percent": {"O 2p": 29, "C 2p": 29, "N 2p": 23, "S 3p": 11, "H 1s": 2, "the rest": 7}, "shares_within_0.3_eV_of_the_conduction_band_bottom_percent": {"C 2p": 65, "N 2p": 23, "O 2p": 8, "the rest": 4}, "shares_of_the_highest_filled_state_percent": {"O 2p": 44, "S 3p": 22, "C 2p": 15, "N 2p": 6, "H 1s": 3, "the rest": 10}, "shares_of_the_lowest_empty_state_percent": {"C 2p": 66, "N 2p": 25, "O 2p": 5, "the rest": 3}}, "structure": {"cell": {"a": 7.28, "b": 8.85, "c": 10.057, "alpha": 89.62, "beta": 73.5, "gamma": 78.5}, "sites": [["C", "2i", 0.0114, 0.4761, 0.0684], ["C", "2i", 0.056, 0.4043, 0.3236], ["C", "2i", 0.1168, 0.6102, 0.7036], ["C", "2i", 0.1395, 0.5741, 0.8335], ["C", "2i", 0.175, 0.0507, 0.1122], ["C", "2i", 0.2013, 0.4483, 0.2175], ["C", "2i", 0.2042, 0.1975, 0.6703], ["C", "2i", 0.2147, 0.0521, 0.482], ["C", "2i", 0.2745, 0.6545, 0.5879], ["C", "2i", 0.3619, 0.2594, 0.5974], ["C", "2i", 0.3711, 0.1073, 0.3992], ["C", "2i", 0.3956, 0.7759, 0.1434], ["C", "2i", 0.4485, 0.2138, 0.4572], ["H", "2i", 0.0761, 0.3818, 0.4249], ["H", "2i", 0.0847, 0.051, 0.2195], ["H", "2i", 0.0898, 0.1187, 0.051], ["H", "2i", 0.134, 0.2326, 0.7794], ["H", "2i", 0.1547, 0.9682, 0.4379], ["H", "2i", 0.2723, 0.5797, 0.8598], ["H", "2i", 0.3087, 0.0927, 0.1047], ["H", "2i", 0.3079, 0.7687, 0.2504], ["H", "2i", 0.3392, 0.4567, 0.2352], ["H", "2i", 0.3575, 0.7696, 0.7314], ["H", "2i", 0.4167, 0.34, 0.6479], ["H", "2i", 0.4352, 0.0686, 0.2912], ["H", "2i", 0.4684, 0.6607, 0.0969], ["H", "2i", 0.5023, 0.8484, 0.1378], ["O", "2i", 0.2886, 0.6213, 0.4668], ["O", "2i", 0.3655, 0.8566, 0.8956], ["N", "2i", 0.1289, 0.0953, 0.6164], ["N", "2i", 0.1813, 0.4843, 0.0929], ["N", "2i", 0.3947, 0.7322, 0.629], ["S", "2i", 0.2357, 0.8555, 0.0428]], "relaxed_in": "r²SCAN+rVV10", "starting_structure": "a measured one from the Crystallography Open Database"}, "ground_state": {"method": "r²SCAN+rVV10", "program": "our DFT code", "energy_above_hull_meV_per_atom": 217, "magnetic_order": "none"}, "run_times": {"this_property": ["Our DFT code, r²SCAN+rVV10 single point with density of states (66 atoms, 36 k-points, 336-point k-mesh for the density of states): 2.4 min on 16 vCPUs (AMD EPYC)."]}}